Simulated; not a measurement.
{"formula": "C4H9CuNO3", "space_group": "P2_1/c", "property": "electric field gradients and quadrupole couplings", "method": {"name": "r²SCAN+rVV10", "program": "dft", "known_error": "In our tests on 74 crystals, none a known magnet or with a U, 83 quadrupole couplings lay typically 10% from the measured ones, but small ones can be far off, and in four salts with nearly degenerate d orbitals Fe's Mössbauer splittings were mostly 1.6 to 3 times too large."}, "notes": ["The gradients are for atoms at rest. Vzz is the tensor's principal value of largest size. A coupling is the size of eQVzz/h, for the isotope's tabulated quadrupole moment Q (Stone, IAEA, INDC(NDS)-0833, 2021). A site's number counts its element's sites in the structure's order.", "The gradients are those of the magnetic state, whose order, uneven filling of the orbitals or slight distortion can give a site a gradient or an asymmetry that the structure's symmetry forbids. Where it makes a site's atoms differ, the largest is given. An NQR line leaves out the hyperfine field of that order, which would split it.", "Our tests had no ²H, and no ¹⁴N in a molecule. Where water or a CH₃, NH₃ or NH₄ group turns, a measured coupling is an average, and can be far smaller.", "The remaining notes are on the crystal's structure and ground state.", "r²SCAN binds monovalent Cu in oxides too weakly against divalent Cu and the metal, by about 0.1 eV for each Cu atom in our test against measurement. So it makes Cu₂O unstable against CuO and Cu, though the real one is stable.", "Without a U, the gap in r²SCAN+rVV10 of a compound with moments on an open d shell can be several times too narrow.", "r²SCAN+rVV10 can choose the wrong magnetic order, or give one to a crystal that really has none."], "caution": "Some of these results are doubtful; see the notes after them.", "values": {"sites": {"N": {"Vzz_1e21_V_per_m2": -5.41, "asymmetry": 0.53, "isotope": "14N", "quadrupole_coupling_size_MHz": 2.67, "highest_NQR_line_MHz": 2.36}, "H1": {"Vzz_1e21_V_per_m2": 3.25, "asymmetry": 0.1, "isotope": "2H", "quadrupole_coupling_size_MHz": 0.224, "highest_NQR_line_MHz": 0.174}, "H2": {"Vzz_1e21_V_per_m2": 2.98, "asymmetry": 0.1, "isotope": "2H", "quadrupole_coupling_size_MHz": 0.206, "highest_NQR_line_MHz": 0.16}, "H3": {"Vzz_1e21_V_per_m2": 2.5, "asymmetry": 0.06, "isotope": "2H", "quadrupole_coupling_size_MHz": 0.173, "highest_NQR_line_MHz": 0.132}, "H4": {"Vzz_1e21_V_per_m2": 2.67, "asymmetry": 0.04, "isotope": "2H", "quadrupole_coupling_size_MHz": 0.184, "highest_NQR_line_MHz": 0.14}, "H5": {"Vzz_1e21_V_per_m2": 2.62, "asymmetry": 0.06, "isotope": "2H", "quadrupole_coupling_size_MHz": 0.181, "highest_NQR_line_MHz": 0.138}, "H6": {"Vzz_1e21_V_per_m2": 2.62, "asymmetry": 0.06, "isotope": "2H", "quadrupole_coupling_size_MHz": 0.181, "highest_NQR_line_MHz": 0.139}, "H7": {"Vzz_1e21_V_per_m2": 2.69, "asymmetry": 0.05, "isotope": "2H", "quadrupole_coupling_size_MHz": 0.186, "highest_NQR_line_MHz": 0.142}, "H8": {"Vzz_1e21_V_per_m2": 2.69, "asymmetry": 0.05, "isotope": "2H", "quadrupole_coupling_size_MHz": 0.186, "highest_NQR_line_MHz": 0.142}, "H9": {"Vzz_1e21_V_per_m2": 2.74, "asymmetry": 0.03, "isotope": "2H", "quadrupole_coupling_size_MHz": 0.189, "highest_NQR_line_MHz": 0.143}, "Cu": {"Vzz_1e21_V_per_m2": -9.13, "asymmetry": 0.11, "Vzz_axis": "at 87° to its shortest bond (to O)", "isotope": "63Cu", "quadrupole_coupling_size_MHz": 48.5, "highest_NQR_line_MHz": 24.3}, "C1": {"Vzz_1e21_V_per_m2": 3.89, "asymmetry": 0.46}, "C2": {"Vzz_1e21_V_per_m2": 3.01, "asymmetry": 0.19}, "C3": {"Vzz_1e21_V_per_m2": 2.62, "asymmetry": 0.25}, "C4": {"Vzz_1e21_V_per_m2": -0.38, "asymmetry": 0.72}, "O1": {"Vzz_1e21_V_per_m2": 14.0, "asymmetry": 0.77, "isotope": "17O", "quadrupole_coupling_size_MHz": 8.67, "highest_NQR_line_MHz": 2.38}, "O2": {"Vzz_1e21_V_per_m2": 9.09, "asymmetry": 0.82, "isotope": "17O", "quadrupole_coupling_size_MHz": 5.63, "highest_NQR_line_MHz": 1.53}, "O3": {"Vzz_1e21_V_per_m2": -13.6, "asymmetry": 0.25, "isotope": "17O", "quadrupole_coupling_size_MHz": 8.44, "highest_NQR_line_MHz": 2.5}}}, "structure": {"cell": {"a": 8.288, "b": 8.62, "c": 8.318, "beta": 99.54}, "sites": [["N", "4e", 0.1843, 0.1136, 0.3506], ["H", "4e", 0.1589, 0.2288, 0.3616], ["H", "4e", 0.1648, 0.0644, 0.4581], ["H", "4e", 0.26, 0.6954, 0.0579], ["H", "4e", 0.3411, 0.2291, 0.6495], ["H", "4e", 0.3445, 0.5696, 0.5468], ["H", "4e", 0.3507, 0.0872, 0.9114], ["H", "4e", 0.3812, 0.5333, 0.8386], ["H", "4e", 0.438, 0.149, 0.4283], ["H", "4e", 0.4818, 0.6543, 0.3339], ["Cu", "4e", 0.0151, 0.027, 0.1787], ["C", "4e", 0.1877, 0.6714, 0.1558], ["C", "4e", 0.3061, 0.0518, 0.0233], ["C", "4e", 0.3557, 0.0911, 0.3297], ["C", "4e", 0.3861, 0.1513, 0.1659], ["O", "4e", 0.1348, 0.0651, -0.001], ["O", "4e", 0.1427, 0.5302, 0.1651], ["O", "4e", 0.1551, 0.722, 0.745]], "relaxed_in": "r²SCAN+rVV10", "starting_structure": "a measured one from the Crystallography Open Database"}, "ground_state": {"method": "r²SCAN+rVV10", "program": "dft", "energy_above_hull_meV_per_atom": 170, "magnetic_order": "antiferromagnetic"}, "notes_on_the_results": {"notes": ["Among the atoms of Cu, Vzz lies along 2 different directions.", "By Löwdin's projections, Cu's d orbitals hold 9.33 electrons, and dxy + dx²−y² − (dxz + dyz)/2 − dz² is −0.57, with z along the axis of Vzz. These counts move charge from anions to cations, so they compare only between sites with like neighbours, and to about 0.03 electron. A positive imbalance makes Vzz more positive, but uneven p orbitals, which aren't counted, often outweigh it.", "Where the asymmetry is near 1, Vzz's sign and axis say little."]}, "run_times": {"this_property": ["r²SCAN+rVV10 single point with electric field gradients (72 atoms, 72 k-points, spin-polarised): 2.3 min on 16 vCPUs (AMD EPYC).", "r²SCAN+rVV10 single point (72 atoms, 72 k-points, spin-polarised): 3.0 min on 16 vCPUs (AMD EPYC).", "Together these used 84 vCPU-minutes."]}}